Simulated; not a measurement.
{"formula": "Tl3YNp2Se6", "space_group": "C2/m", "property": "band gap", "method": {"name": "HSE06, without phonons or spin–orbit coupling", "program": "dft", "known_error": "We have no test on such magnets, and in our tests on four magnetic dioxides of actinides HSE06 missed the measured gap by 0.3 eV on average."}, "notes": ["The least direct gap is taken within one spin.", "Spin–orbit coupling, which is left out, splits a partly filled f shell, and may change this gap markedly.", "Coordinates of k are in the reciprocal axes of the conventional cell.", "The remaining notes are on the crystal's structure and ground state.", "A partly filled 5f shell has several states in r²SCAN, and a calculation can end in one that is up to 0.1 eV per atom above the lowest, with another gap and another ranking of the magnetic orders.", "The ground state's moments on neptunium are the spins alone, without the orbital moments that spin–orbit coupling brings. The real moments on neptunium, and their order, may be quite different, or they may vanish.", "r²SCAN puts the filled 5f levels of neptunium too high and the empty ones too low, so the real gap may be much wider than r²SCAN's.", "r²SCAN+rVV10 can choose the wrong magnetic order, or give one to a crystal that really has none."], "caution": "The crystal's structure or ground state is in some doubt; see the notes after the results.", "structure": {"cell": {"a": 7.323, "b": 12.678, "c": 8.025, "beta": 107.7}, "sites": [["Tl", "2a", 0, 0, 0], ["Tl", "4g", 0, 0.3317, 0], ["Y", "2d", 0, 0.5, 0.5], ["Np", "4h", 0, 0.1664, 0.5], ["Se", "4i", 0.2432, 0, 0.7101], ["Se", "8j", 0.2328, 0.3366, 0.7082]], "relaxed_in": "r²SCAN+rVV10", "starting_structure": "a calculated one from the Alexandria database"}, "values": {"band_gap_eV": 1.74, "gap_type": "indirect", "valence_top_at": "zone-boundary point k = (0, 0, 0.5)", "conduction_bottom_at": "zone-boundary point k = (0.5, 0.5, −0.5)", "least_direct_gap_eV": 2.25, "least_direct_gap_at": "zone-boundary point k = (0.5, 0.5, 0)", "band_gap_with_spin_orbit_eV": null}, "ground_state": {"method": "r²SCAN+rVV10", "program": "dft", "energy_above_hull_meV_per_atom": 2, "band_gap_eV": 1.01, "band_gap_with_spin_orbit_eV": 0.84, "magnetic_order": "ferromagnetic", "kind_of_order_is_decided_in_this_method": false}, "notes_on_the_results": {"notes": ["Both edges belong to the majority spin.", "HSE06 with spin–orbit coupling isn't set up here for magnets. The change that the coupling makes in r²SCAN+rVV10 would leave a gap of 1.57 eV, but what it does to this partly filled shell there needn't hold in HSE06.", "The remaining notes are on the crystal's structure and ground state.", "The magnetic order is undecided, since the lowest states are too close to rank with confidence.", "The gap depends on the order: in r²SCAN+rVV10 and on the same k-points, another state, with opposed spins and no net moment, has a gap that is 0.39 eV wider.", "A run with spin–orbit coupling can settle in several states, so it was started both afresh and from the saved density of a run without the coupling. The start from the density gives the values with the coupling, since it ended 12 meV per Np atom below the fresh start, which had a gap of 0.71 eV. These starts can't rule out a still lower state. Each run that read the density was on the DFT code, and its time includes a repeat of the run that saved it."]}, "run_times": {"this_property": ["HSE06 single point with band energies, 2 runs (12 atoms, 3×3×3 k-mesh, bands at 7 k-points, spin-polarised): 12 to 15 min each on 16 vCPUs (Intel Xeon).", "PBEsol+U single point, 3 runs (12 atoms, 8 k-points, spin-polarised): 15 s to 2.2 min each on 4 vCPUs (Intel Xeon), summing to 3.5 min.", "PBEsol+U search for the lowest filling of the orbitals (12 atoms, 8 k-points, spin-polarised, light settings): 2.1 min on 4 vCPUs (Intel Xeon).", "Together these used 7.4 vCPU-hours."]}}